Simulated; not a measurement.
{"formula": "YPd5P2", "space_group": "Immm", "property": "relaxed structure and formation energy", "method": {"name": "r²SCAN", "program": "dft", "known_error": "On compounds other than oxides and halides in our tests, it missed measured formation enthalpies by 0.06 eV per atom and volumes by 1.6% on average. Its competing phases and elements may have used any of our builds. Put on one zero, their energies agreed within 0.13 meV per atom in nine of ten, but about one magnetic run in fifty ended in another state."}, "notes": ["A learned potential took the relaxation's first steps, and DFT finished it. No distortion of lower symmetry was looked for, except any that an order of spins or orbitals brings, so the crystal may be unstable against one.", "The hull is built from a list of measured and predicted phases of these elements, in the same method. Most of those were relaxed by a learned potential and then loosely by DFT, which in a few left the potential's cell as it was.", "In our tests the cohesive energies of 22 transition metals missed by 0.4 eV per atom on average, and a compound carries its elements' errors in proportion.", "The states at the Fermi level are averaged over about 0.1 eV.", "A label such as Pd1 counts that element's sites, in the structure's order.", "The formation energy is relative to hcp Y (ferromagnetic in r²SCAN, unlike the real metal; the moments lower that metal by about 40 meV per Y atom), fcc Pd (ferromagnetic in r²SCAN, unlike the real metal; the moments lower that metal by about 10 meV per Pd atom) and black P (measured enthalpies usually start from red P or else from white P, which lies higher).", "Our list of phases has no other structure of this formula, so none was compared."], "structure": {"cell": {"a": 4.031, "b": 6.988, "c": 9.216}, "sites": [["Y", "2a", 0, 0, 0], ["Pd", "2d", 0.5, 0, 0.5], ["Pd", "8l", 0, 0.1995, 0.3475], ["P", "4j", 0.5, 0, 0.2471]], "relaxed_in": "r²SCAN", "before_relaxation": {"source": "a calculated one from the Alexandria database", "space_group": "Immm", "cell": {"a": 4.056, "b": 7.046, "c": 9.263}, "sites": [["Y", "2a", 0, 0, 0], ["Pd", "2d", 0.5, 0, 0.5], ["Pd", "8l", 0, 0.199, 0.3469], ["P", "4j", 0.5, 0, 0.2471]]}}, "values": {"formation_energy_eV_per_atom": -0.784, "energy_above_hull_meV_per_atom": 65, "cohesive_energy_eV_per_atom": 4.71, "band_gap_eV": 0.0, "states_at_fermi_level_per_eV_per_atom": 0.5, "unenhanced_sommerfeld_coefficient_mJ_per_K2_per_mol_of_atoms": 1.18, "density_g_per_cm3": 8.74, "volume_Å3_per_atom": 16.23, "magnetic_order": "none", "dimensions_of_bonding": 3, "is_polar": false, "nearest_neighbours_Å": {"Pd–P": 2.27, "Y–P": 3.04}, "neighbours": {"Y": "4 P at 3.04 Å and 14 Pd (8 at 3.23 and 6 at 3.49 Å)", "Pd1": "2 P at 2.33 Å (180° apart), 8 Pd at 2.82 Å and 2 Y at 3.49 Å", "Pd2": "3 P (1 at 2.27 and 2 at 2.62 Å), 6 Pd (3 at 2.79, 1 at 2.81 and 2 at 2.82 Å) and 3 Y (2 at 3.23 and 1 at 3.49 Å)", "P": "7 Pd (2 at 2.27, 1 at 2.33 and 4 at 2.62 Å) and 2 Y at 3.04 Å"}, "lowest_mixture_of_other_formulas": [{"formula": "YPd4P2", "space_group": "Pnma", "share_of_atoms": 0.547, "formation_energy_eV_per_atom": -0.917, "structure_is_by_analogy": true}, {"formula": "Y3Pd20P6", "space_group": "Fm-3m", "share_of_atoms": 0.453, "formation_energy_eV_per_atom": -0.766, "structure_is_by_analogy": true}], "energy_above_that_mixture_meV_per_atom": 65}, "notes_on_the_results": {"notes": ["Through its 4 P, Y shares edges with 2 Y and 4 Pd, and corners with 20 Pd. Through its 2 P, Pd1 shares corners with 4 Y and 12 Pd (Pd–P–Pd 69 to 113°). Through its 3 P, Pd2 shares edges with 1 Y and 3 Pd, and corners with 4 Y and 12 Pd (Pd–P–Pd 69 to 139°).", "No lower state came from starting with parallel spins."]}, "run_times": {"relaxation_and_ground_state": ["The learned potential PET-MAD, first guess at the structure, which DFT may not use (8 atoms): 11 s on 4 vCPUs (AMD EPYC).", "r²SCAN single point, 5 runs (8 atoms): from 8 s (288 k-points, light settings) to 17 s (720 k-points) on 4 vCPUs (AMD EPYC), summing to 56 s.", "r²SCAN relaxation (8 atoms, 288 k-points, 5 steps): 9 s on 16 vCPUs (AMD EPYC).", "r²SCAN single point with band energies (8 atoms, 360 k-points, bands at 244 k-points): 11 s on 16 vCPUs (AMD EPYC).", "Together these used 9.8 vCPU-minutes."]}}